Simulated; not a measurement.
{"material": "amorphous TiZrO₄ on Ge", "family": "amorphous insulators on silicon, germanium and other cubic channels", "design": {"channel": "Ge", "host": "Ti", "guest": "Zr", "share": 0.5, "nitrogen": 0}, "what": "one periodic stack of amorphous TiZrO₄ and Ge(001), with two interfaces", "formula": "Ti21Zr21Ge88O100", "method": "A stack is periodic, with two abrupt interfaces on Ge(001), and has no native oxide, interlayer, hydrogen or fixed charge. The insulator has just enough extra anions to take the electrons of the faces' cut bonds. The insulator was melted and quenched between the faces by the learned potential PET-MAD, with every mass set to 25 u, under restraints that keep the channel whole, its back bonds free of anions, the anions apart and the film unpolarised. Then r²SCAN relaxed it for up to about eight steps at one k-point, with the channel's inner planes held, and lined up the two sides by the potentials at their atoms. The insulator's edges are medians over 6 cells of the glass alone, which PET-MAD quenched and r²SCAN relaxed. They are from PBE0 with 1/ε∞ of exact exchange, in one snapshot of PET-MAD's zero-point and 300 K vibrations. The channel's edges are HSE06's at r²SCAN's lattice, with the valence edge raised as spin–orbit coupling raises r²SCAN's. The code is our DFT code, but for the channel's lattice and spin–orbit shift and the glass's ε∞, which are VASP's.", "check_against_measurements": {"summary": "This method failed its check, against internal photoemission from one group on 12 channels and photoemission from seven groups on silicon. Between channels, a change in the insulator's conduction edge over the channel's valence edge was 0.68 eV off (root mean square), where 0.5 was allowed and predicting no change gives 0.70. A change of insulator was 0.69 eV off for electrons, against 0.64, and 0.87 for holes, against 0.92. Without silica, both were about twice as far off as predicting no change. Against internal photoemission, the conduction edges of insulators other than silica lay 0.5 eV too low on silicon, on average, and 0.5 eV too high on germanium. Barriers for holes were 0.7 eV too high on average, and Al₂O₃'s and HfO₂'s on silicon 0.9 to 2.3 eV too high. Nine of the alloy channels weren't compared, SiGe among them. The channel's gap, which the barrier for electrons subtracts, is unchecked, as are the density, the permittivity and the bonds.", "properties": {}}, "caveats": ["The potential feels no long-range field, and it sets where the ions near the interface end up, and so the interface's dipole. Melting eight pairs again in r²SCAN moved their mean barriers by up to 0.7 eV, and the standard errors leave that out.", "A stack has a gap if r²SCAN gives it over 0.3 eV at its one k-point. The others are averaged in, and the mean is unsound if they are the majority.", "By our own rule, a cell is partly crystallised if its cations' strongest Bragg peak is over half a perfect crystal's. Glassy ones have 0.15 to 0.4 of it, and some lie between.", "The hybrid's gaps of these glasses can miss those of real films by about 2 eV either way. Silica's is 9.9 eV against a measured 8.9 (Afanas'ev and Stesmans, 2000)."], "this_stack": {"electron_barrier_ev": 1.769, "hole_barrier_ev": 2.649, "r2scan_gap_at_one_k_point_ev": 0.504}, "mean_of_all_stacks": {"electron_barrier_ev": 1.572, "hole_barrier_ev": 2.846, "percent_with_a_gap": 100.0}, "partly_crystallised": false, "strongest_bragg_peak_of_the_cations": 0.292, "mean_atom_of_the_channel_faces": {"bonds_to_insulator_anions": 2.0, "bonds_to_insulator_cations": 0.0, "bonds_along_the_face": 0.0, "share_with_under_four_bonds": 0.062}, "largest_force_left_ev_angstrom": 0.206, "quench_ps": 13.8, "structure_from_learned_potential": {"lattice_angstrom": [[11.361, 0.0, 0.0], [0.0, 11.361, 0.0], [0.0, 0.0, 32.267]], "sites_fractional": [["Ge", 0.9946, 0.9645, 0.435], ["Ge", 0.2731, 0.2618, 0.443], ["Ge", 0.9695, 0.4799, 0.4451], ["Ge", 0.2803, 0.7651, 0.4371], ["Ge", 0.4779, 0.9872, 0.4412], ["Ge", 0.7623, 0.2678, 0.4368], ["Ge", 0.4921, 0.4822, 0.455], ["Ge", 0.7778, 0.7605, 0.4448], ["Ge", 0.1235, 0.374, 0.4017], ["Ge", 0.3736, 0.1248, 0.3949], ["Ge", 0.1317, 0.8604, 0.3914], ["Ge", 0.3891, 0.6127, 0.399], ["Ge", 0.6152, 0.3805, 0.3972], ["Ge", 0.8823, 0.1221, 0.3981], ["Ge", 0.6273, 0.8718, 0.4012], ["Ge", 0.874, 0.6209, 0.3967], ["Ge", 0.0031, 0.2507, 0.3541], ["Ge", 0.2485, 0.9999, 0.3516], ["Ge", 0.9976, 0.7425, 0.351], ["Ge", 0.2483, 0.5005, 0.3553], ["Ge", 0.5005, 0.2492, 0.3523], ["Ge", 0.7499, 0.9997, 0.355], ["Ge", 0.5021, 0.7484, 0.3545], ["Ge", 0.7463, 0.4982, 0.3531], ["Ge", 0.125, 0.125, 0.3081], ["Ge", 0.375, 0.375, 0.3081], ["Ge", 0.125, 0.625, 0.3081], ["Ge", 0.375, 0.875, 0.3081], ["Ge", 0.625, 0.125, 0.3081], ["Ge", 0.875, 0.375, 0.3081], ["Ge", 0.625, 0.625, 0.3081], ["Ge", 0.875, 0.875, 0.3081], ["Ge", 0.0, 0.0, 0.2641], ["Ge", 0.25, 0.25, 0.2641], ["Ge", 0.0, 0.5, 0.2641], ["Ge", 0.25, 0.75, 0.2641], ["Ge", 0.5, 0.0, 0.2641], ["Ge", 0.75, 0.25, 0.2641], ["Ge", 0.5, 0.5, 0.2641], ["Ge", 0.75, 0.75, 0.2641], ["Ge", 0.125, 0.375, 0.2201], ["Ge", 0.375, 0.125, 0.2201], ["Ge", 0.125, 0.875, 0.2201], ["Ge", 0.375, 0.625, 0.2201], ["Ge", 0.625, 0.375, 0.2201], ["Ge", 0.875, 0.125, 0.2201], ["Ge", 0.625, 0.875, 0.2201], ["Ge", 0.875, 0.625, 0.2201], ["Ge", 0.0, 0.25, 0.176], ["Ge", 0.25, 0.0, 0.176], ["Ge", 0.0, 0.75, 0.176], ["Ge", 0.25, 0.5, 0.176], ["Ge", 0.5, 0.25, 0.176], ["Ge", 0.75, 0.0, 0.176], ["Ge", 0.5, 0.75, 0.176], ["Ge", 0.75, 0.5, 0.176], ["Ge", 0.125, 0.125, 0.132], ["Ge", 0.375, 0.375, 0.132], ["Ge", 0.125, 0.625, 0.132], ["Ge", 0.375, 0.875, 0.132], ["Ge", 0.625, 0.125, 0.132], ["Ge", 0.875, 0.375, 0.132], ["Ge", 0.625, 0.625, 0.132], ["Ge", 0.875, 0.875, 0.132], ["Ge", 0.0045, 0.9944, 0.0881], ["Ge", 0.2442, 0.2573, 0.0899], ["Ge", 0.9969, 0.5101, 0.0864], ["Ge", 0.2533, 0.7503, 0.0834], ["Ge", 0.4917, 0.0078, 0.0862], ["Ge", 0.7512, 0.2446, 0.0878], ["Ge", 0.5105, 0.4944, 0.0877], ["Ge", 0.7412, 0.7561, 0.0858], ["Ge", 0.1386, 0.3947, 0.0456], ["Ge", 0.3539, 0.132, 0.0437], ["Ge", 0.1227, 0.8821, 0.0375], ["Ge", 0.4018, 0.6288, 0.044], ["Ge", 0.6329, 0.3676, 0.0414], ["Ge", 0.8766, 0.1164, 0.0464], ["Ge", 0.6268, 0.8984, 0.0415], ["Ge", 0.8646, 0.6269, 0.0401], ["Ge", 0.0114, 0.2523, 0.0135], ["Ge", 0.207, 0.0449, 0.9918], ["Ge", 0.9612, 0.7821, 0.9973], ["Ge", 0.2876, 0.4986, 0.9995], ["Ge", 0.4711, 0.2692, 0.0029], ["Ge", 0.7612, 0.0119, 0.9888], ["Ge", 0.5273, 0.7545, 0.9965], ["Ge", 0.7913, 0.4542, 0.9949], ["Zr", 0.1722, 0.8439, 0.8385], ["O", 0.2468, 0.2992, 0.9168], ["O", 0.1396, 0.0934, 0.748], ["O", 0.3047, 0.1252, 0.6157], ["O", 0.8253, 0.7252, 0.7161], ["Zr", 0.2348, 0.7094, 0.6426], ["O", 0.4744, 0.3838, 0.8419], ["O", 0.4687, 0.2561, 0.7121], ["Ti", 0.4217, 0.8881, 0.6711], ["O", 0.757, 0.44, 0.9428], ["Ti", 0.9752, 0.5173, 0.6232], ["O", 0.6934, 0.1641, 0.7426], ["Zr", 0.3871, 0.3909, 0.8998], ["O", 0.2361, 0.593, 0.9598], ["O", 0.087, 0.6088, 0.6434], ["O", 0.9993, 0.7016, 0.953], ["O", 0.1887, 0.3174, 0.7435], ["O", 0.8559, 0.8837, 0.9717], ["O", 0.2224, 0.7213, 0.4845], ["O", 0.8525, 0.3794, 0.4599], ["Ti", 0.8622, 0.7026, 0.5414], ["O", 0.2669, 0.2701, 0.6737], ["Ti", 0.18, 0.6779, 0.7556], ["Zr", 0.8556, 0.3954, 0.8017], ["O", 0.8418, 0.0782, 0.6109], ["O", 0.987, 0.5224, 0.4968], ["O", 0.7345, 0.2082, 0.8822], ["O", 0.8067, 0.3078, 0.5695], ["O", 0.3469, 0.5209, 0.6739], ["O", 0.6288, 0.7903, 0.8681], ["O", 0.2301, 0.0185, 0.9396], ["O", 0.0388, 0.4095, 0.8022], ["O", 0.5417, 0.9135, 0.8018], ["O", 0.7791, 0.0445, 0.811], ["O", 0.8106, 0.4069, 0.7366], ["Zr", 0.1677, 0.8012, 0.5357], ["O", 0.5066, 0.1574, 0.9682], ["O", 0.4701, 0.4111, 0.7632], ["Zr", 0.6094, 0.1233, 0.9191], ["O", 0.0156, 0.2606, 0.5101], ["O", 0.8843, 0.9672, 0.7426], ["O", 0.2695, 0.8895, 0.6379], ["O", 0.0265, 0.7908, 0.8692], ["O", 0.8386, 0.3864, 0.8631], ["O", 0.4205, 0.5621, 0.9096], ["O", 0.8916, 0.5694, 0.5767], ["Ti", 0.4318, 0.0492, 0.8311], ["O", 0.4171, 0.7832, 0.959], ["O", 0.0477, 0.401, 0.5883], ["O", 0.3768, 0.3735, 0.4533], ["O", 0.227, 0.7077, 0.5817], ["Zr", 0.1879, 0.1492, 0.8962], ["O", 0.5108, 0.5054, 0.6028], ["O", 0.0761, 0.011, 0.8537], ["O", 0.3787, 0.8752, 0.456], ["O", 0.8003, 0.9486, 0.8819], ["O", 0.7868, 0.8084, 0.8074], ["Zr", 0.9129, 0.0728, 0.8582], ["O", 0.4901, 0.8145, 0.7153], ["O", 0.8797, 0.8752, 0.4547], ["O", 0.0017, 0.7607, 0.5298], ["O", 0.9275, 0.1965, 0.8055], ["Ti", 0.906, 0.9564, 0.5808], ["O", 0.4771, 0.6295, 0.8186], ["O", 0.4795, 0.1632, 0.7942], ["O", 0.2772, 0.4669, 0.8478], ["O", 0.0304, 0.654, 0.7464], ["O", 0.7648, 0.6946, 0.4939], ["Zr", 0.4248, 0.1519, 0.6597], ["Ti", 0.745, 0.1987, 0.6032], ["Ti", 0.6373, 0.3568, 0.8592], ["O", 0.1055, 0.1512, 0.5817], ["O", 0.4223, 0.7263, 0.643], ["Ti", 0.1116, 0.1996, 0.6995], ["O", 0.5115, 0.9965, 0.6492], ["O", 0.6338, 0.6573, 0.7678], ["O", 0.3911, 0.3901, 0.9759], ["Ti", 0.4629, 0.3587, 0.5848], ["O", 0.8694, 0.4921, 0.6655], ["O", 0.3052, 0.3631, 0.5887], ["Zr", 0.3346, 0.3925, 0.719], ["Zr", 0.2364, 0.9412, 0.7475], ["O", 0.149, 0.6608, 0.8171], ["O", 0.2926, 0.9825, 0.8078], ["O", 0.5098, 0.0546, 0.4886], ["O", 0.9488, 0.2127, 0.7255], ["O", 0.6519, 0.511, 0.8643], ["O", 0.0999, 0.984, 0.4735], ["O", 0.2747, 0.7735, 0.8824], ["O", 0.5097, 0.3024, 0.5345], ["Zr", 0.4873, 0.7692, 0.7733], ["Ti", 0.1282, 0.5127, 0.8354], ["O", 0.0922, 0.8544, 0.7768], ["O", 0.2201, 0.774, 0.7077], ["Zr", 0.7443, 0.5781, 0.7251], ["Ti", 0.5652, 0.2537, 0.7613], ["Ti", 0.9754, 0.6714, 0.8984], ["O", 0.5736, 0.0302, 0.8657], ["O", 0.3577, 0.1076, 0.8745], ["Ti", 0.4863, 0.5791, 0.6514], ["O", 0.771, 0.2663, 0.6576], ["O", 0.8178, 0.6789, 0.8889], ["Ti", 0.1815, 0.0054, 0.6092], ["Ti", 0.4015, 0.4971, 0.8072], ["O", 0.704, 0.2084, 0.4823], ["O", 0.3094, 0.7842, 0.7802], ["O", 0.526, 0.2573, 0.623], ["Zr", 0.7222, 0.8069, 0.9208], ["O", 0.04, 0.3233, 0.6646], ["O", 0.8116, 0.8215, 0.5725], ["O", 0.0475, 0.5329, 0.8822], ["O", 0.6468, 0.1183, 0.5658], ["Zr", 0.9386, 0.3868, 0.5373], ["O", 0.2112, 0.9692, 0.5513], ["O", 0.9472, 0.0218, 0.5345], ["O", 0.0464, 0.911, 0.6057], ["O", 0.5438, 0.298, 0.9058], ["O", 0.824, 0.5678, 0.7963], ["O", 0.3474, 0.0094, 0.7041], ["Zr", 0.1738, 0.278, 0.6156], ["Ti", 0.6866, 0.93, 0.8347], ["O", 0.6508, 0.9589, 0.9487], ["Zr", 0.9141, 0.7977, 0.7615], ["O", 0.2814, 0.5373, 0.7615], ["Ti", 0.5884, 0.1688, 0.5182], ["Zr", 0.6922, 0.6498, 0.831], ["O", 0.1, 0.1614, 0.9806], ["Ti", 0.8783, 0.3355, 0.6876], ["O", 0.6765, 0.3277, 0.8029], ["O", 0.1162, 0.0943, 0.6606], ["Zr", 0.1049, 0.1093, 0.5194], ["Zr", 0.8512, 0.2991, 0.9182], ["Ti", 0.8378, 0.1097, 0.7582], ["O", 0.7662, 0.1483, 0.9566], ["O", 0.6098, 0.5629, 0.6856], ["O", 0.9862, 0.19, 0.8992], ["O", 0.1886, 0.2277, 0.8388], ["O", 0.6484, 0.7076, 0.9656], ["O", 0.2399, 0.1912, 0.4886], ["Ti", 0.3337, 0.6847, 0.9249], ["O", 0.92, 0.3474, 0.9814], ["Zr", 0.1032, 0.2328, 0.7899]]}, "structure_after_r2scan": {"lattice_angstrom": [[11.361, 0.0, 0.0], [0.0, 11.361, 0.0], [0.0, 0.0, 32.267]], "sites_fractional": [["Ge", 0.9972, 0.9606, 0.4359], ["Ge", 0.2688, 0.2637, 0.4415], ["Ge", 0.9691, 0.4806, 0.4443], ["Ge", 0.2815, 0.7671, 0.4351], ["Ge", 0.4759, 0.9901, 0.4429], ["Ge", 0.7574, 0.2705, 0.4384], ["Ge", 0.4833, 0.4807, 0.461], ["Ge", 0.7746, 0.7618, 0.4447], ["Ge", 0.1215, 0.3762, 0.4004], ["Ge", 0.3752, 0.1277, 0.3953], ["Ge", 0.1336, 0.8638, 0.3893], ["Ge", 0.3936, 0.611, 0.3982], ["Ge", 0.6095, 0.3871, 0.3981], ["Ge", 0.8815, 0.1234, 0.3994], ["Ge", 0.625, 0.8741, 0.4019], ["Ge", 0.8724, 0.6223, 0.3968], ["Ge", 0.0017, 0.2503, 0.3542], ["Ge", 0.252, 0.0032, 0.3512], ["Ge", 0.9971, 0.7431, 0.3513], ["Ge", 0.2498, 0.5024, 0.3552], ["Ge", 0.5026, 0.2516, 0.3527], ["Ge", 0.7499, 0.9997, 0.3557], ["Ge", 0.5022, 0.7497, 0.3544], ["Ge", 0.7455, 0.4974, 0.3532], ["Ge", 0.125, 0.125, 0.3081], ["Ge", 0.375, 0.375, 0.3081], ["Ge", 0.125, 0.625, 0.3081], ["Ge", 0.375, 0.875, 0.3081], ["Ge", 0.625, 0.125, 0.3081], ["Ge", 0.875, 0.375, 0.3081], ["Ge", 0.625, 0.625, 0.3081], ["Ge", 0.875, 0.875, 0.3081], ["Ge", 0.0, 0.0, 0.2641], ["Ge", 0.25, 0.25, 0.2641], ["Ge", 0.0, 0.5, 0.2641], ["Ge", 0.25, 0.75, 0.2641], ["Ge", 0.5, 0.0, 0.2641], ["Ge", 0.75, 0.25, 0.2641], ["Ge", 0.5, 0.5, 0.2641], ["Ge", 0.75, 0.75, 0.2641], ["Ge", 0.125, 0.375, 0.2201], ["Ge", 0.375, 0.125, 0.2201], ["Ge", 0.125, 0.875, 0.2201], ["Ge", 0.375, 0.625, 0.2201], ["Ge", 0.625, 0.375, 0.2201], ["Ge", 0.875, 0.125, 0.2201], ["Ge", 0.625, 0.875, 0.2201], ["Ge", 0.875, 0.625, 0.2201], ["Ge", 0.0, 0.25, 0.176], ["Ge", 0.25, 0.0, 0.176], ["Ge", 0.0, 0.75, 0.176], ["Ge", 0.25, 0.5, 0.176], ["Ge", 0.5, 0.25, 0.176], ["Ge", 0.75, 0.0, 0.176], ["Ge", 0.5, 0.75, 0.176], ["Ge", 0.75, 0.5, 0.176], ["Ge", 0.125, 0.125, 0.132], ["Ge", 0.375, 0.375, 0.132], ["Ge", 0.125, 0.625, 0.132], ["Ge", 0.375, 0.875, 0.132], ["Ge", 0.625, 0.125, 0.132], ["Ge", 0.875, 0.375, 0.132], ["Ge", 0.625, 0.625, 0.132], ["Ge", 0.875, 0.875, 0.132], ["Ge", 0.0017, 0.9967, 0.0891], ["Ge", 0.2458, 0.2542, 0.091], ["Ge", 0.9965, 0.5108, 0.0864], ["Ge", 0.2514, 0.7502, 0.0846], ["Ge", 0.4916, 0.007, 0.0867], ["Ge", 0.7489, 0.2454, 0.0884], ["Ge", 0.51, 0.4948, 0.0882], ["Ge", 0.7427, 0.753, 0.0838], ["Ge", 0.1349, 0.3874, 0.0478], ["Ge", 0.3549, 0.1315, 0.0438], ["Ge", 0.1207, 0.8839, 0.0394], ["Ge", 0.3946, 0.625, 0.0449], ["Ge", 0.6299, 0.3665, 0.0412], ["Ge", 0.8705, 0.114, 0.0468], ["Ge", 0.6179, 0.8929, 0.0404], ["Ge", 0.8718, 0.6271, 0.0356], ["Ge", 0.0064, 0.2493, 0.0156], ["Ge", 0.2041, 0.045, 0.9944], ["Ge", 0.9714, 0.7876, 0.9943], ["Ge", 0.2832, 0.4867, 0.0032], ["Ge", 0.4695, 0.267, 0.0021], ["Ge", 0.7538, 0.0064, 0.9908], ["Ge", 0.5054, 0.7527, 0.996], ["Ge", 0.7876, 0.4503, 0.9951], ["Zr", 0.1589, 0.8529, 0.8381], ["O", 0.251, 0.2877, 0.9139], ["O", 0.1402, 0.0901, 0.7466], ["O", 0.3058, 0.1408, 0.6118], ["O", 0.8454, 0.7144, 0.7215], ["Zr", 0.1926, 0.7584, 0.6345], ["O", 0.4722, 0.3971, 0.8437], ["O", 0.4684, 0.2414, 0.7151], ["Ti", 0.4346, 0.8902, 0.6674], ["O", 0.746, 0.4264, 0.9439], ["Ti", 0.9644, 0.5211, 0.6206], ["O", 0.693, 0.157, 0.7461], ["Zr", 0.3816, 0.3923, 0.8992], ["O", 0.2121, 0.5761, 0.9662], ["O", 0.0666, 0.6265, 0.6367], ["O", 0.0434, 0.7538, 0.9479], ["O", 0.1812, 0.3139, 0.7433], ["O", 0.8505, 0.8795, 0.9739], ["O", 0.2118, 0.7218, 0.4802], ["O", 0.8476, 0.3853, 0.4587], ["Ti", 0.8532, 0.7025, 0.5426], ["O", 0.2647, 0.2643, 0.6748], ["Ti", 0.1865, 0.6738, 0.7532], ["Zr", 0.8517, 0.4, 0.8026], ["O", 0.8517, 0.0625, 0.6143], ["O", 0.9919, 0.518, 0.496], ["O", 0.7416, 0.1859, 0.8827], ["O", 0.8165, 0.299, 0.5714], ["O", 0.377, 0.4914, 0.6755], ["O", 0.636, 0.7727, 0.8696], ["O", 0.2274, 0.0174, 0.9425], ["O", 0.0332, 0.4039, 0.805], ["O", 0.5372, 0.8989, 0.8017], ["O", 0.7715, 0.0347, 0.8134], ["O", 0.8093, 0.4115, 0.7366], ["Zr", 0.1578, 0.8149, 0.5288], ["O", 0.5024, 0.1569, 0.9664], ["O", 0.466, 0.4001, 0.7661], ["Zr", 0.6071, 0.1147, 0.9187], ["O", 0.0009, 0.2538, 0.5073], ["O", 0.8905, 0.9526, 0.7512], ["O", 0.2855, 0.9162, 0.633], ["O", 0.9916, 0.7746, 0.8455], ["O", 0.825, 0.3768, 0.8645], ["O", 0.3807, 0.5668, 0.9092], ["O", 0.8768, 0.5615, 0.5737], ["Ti", 0.4265, 0.0278, 0.8303], ["O", 0.3851, 0.7755, 0.9608], ["O", 0.0431, 0.4055, 0.5881], ["O", 0.3694, 0.3734, 0.4564], ["O", 0.2238, 0.7284, 0.575], ["Zr", 0.1803, 0.1383, 0.8966], ["O", 0.4988, 0.5191, 0.5969], ["O", 0.0662, 0.9995, 0.8593], ["O", 0.3714, 0.881, 0.4563], ["O", 0.7953, 0.9377, 0.8833], ["O", 0.7606, 0.7984, 0.8046], ["Zr", 0.8972, 0.0687, 0.8605], ["O", 0.5376, 0.8281, 0.7046], ["O", 0.8793, 0.874, 0.4532], ["O", 0.9939, 0.7567, 0.5313], ["O", 0.9238, 0.1848, 0.8062], ["Ti", 0.9188, 0.9383, 0.5871], ["O", 0.4804, 0.6321, 0.8126], ["O", 0.4776, 0.1532, 0.7979], ["O", 0.2664, 0.4558, 0.8434], ["O", 0.0385, 0.6304, 0.7583], ["O", 0.7589, 0.7014, 0.4947], ["Zr", 0.4252, 0.155, 0.6591], ["Ti", 0.7592, 0.1875, 0.6045], ["Ti", 0.6389, 0.3622, 0.8608], ["O", 0.1029, 0.1625, 0.5802], ["O", 0.3866, 0.7255, 0.6468], ["Ti", 0.1112, 0.1961, 0.6999], ["O", 0.5127, 0.0069, 0.6435], ["O", 0.6341, 0.6359, 0.759], ["O", 0.387, 0.3869, 0.9756], ["Ti", 0.4526, 0.369, 0.585], ["O", 0.865, 0.4896, 0.6648], ["O", 0.2947, 0.3762, 0.5889], ["Zr", 0.3367, 0.3812, 0.7208], ["Zr", 0.2302, 0.9312, 0.7412], ["O", 0.1954, 0.669, 0.8145], ["O", 0.2907, 0.9517, 0.8047], ["O", 0.5104, 0.0572, 0.4902], ["O", 0.9457, 0.2074, 0.7264], ["O", 0.6485, 0.5166, 0.8671], ["O", 0.0954, 0.9677, 0.4778], ["O", 0.204, 0.7623, 0.89], ["O", 0.5028, 0.3025, 0.5356], ["Zr", 0.5061, 0.7697, 0.7604], ["Ti", 0.1284, 0.5264, 0.8302], ["O", 0.0995, 0.8428, 0.7758], ["O", 0.1806, 0.7859, 0.7022], ["Zr", 0.7478, 0.5764, 0.7134], ["Ti", 0.5635, 0.2433, 0.7644], ["Ti", 0.9981, 0.6965, 0.8955], ["O", 0.5648, 0.0147, 0.8671], ["O", 0.3405, 0.0721, 0.8726], ["Ti", 0.4752, 0.587, 0.6474], ["O", 0.7742, 0.258, 0.6584], ["O", 0.8465, 0.6834, 0.9094], ["Ti", 0.1919, 0.0229, 0.6064], ["Ti", 0.3969, 0.4985, 0.8059], ["O", 0.7013, 0.2172, 0.4853], ["O", 0.3351, 0.7757, 0.7563], ["O", 0.5111, 0.2758, 0.6258], ["Zr", 0.7187, 0.7971, 0.924], ["O", 0.0365, 0.3226, 0.6659], ["O", 0.8123, 0.8146, 0.5786], ["O", 0.0575, 0.5519, 0.8787], ["O", 0.6464, 0.1242, 0.5694], ["Zr", 0.9379, 0.386, 0.5364], ["O", 0.2087, 0.9797, 0.5498], ["O", 0.9557, 0.0048, 0.5407], ["O", 0.0662, 0.8913, 0.6109], ["O", 0.5439, 0.2929, 0.9034], ["O", 0.8255, 0.5693, 0.8044], ["O", 0.3568, 0.9987, 0.703], ["Zr", 0.1705, 0.2854, 0.6166], ["Ti", 0.6794, 0.9162, 0.8365], ["O", 0.6473, 0.9542, 0.95], ["Zr", 0.9188, 0.777, 0.7715], ["O", 0.2815, 0.5307, 0.7581], ["Ti", 0.586, 0.1721, 0.521], ["Zr", 0.6698, 0.6413, 0.8249], ["O", 0.0964, 0.1596, 0.9832], ["Ti", 0.8792, 0.3293, 0.6894], ["O", 0.6712, 0.3299, 0.8044], ["O", 0.1188, 0.0969, 0.658], ["Zr", 0.0984, 0.1105, 0.5191], ["Zr", 0.8463, 0.2885, 0.9206], ["Ti", 0.8381, 0.0965, 0.7613], ["O", 0.7597, 0.1445, 0.9589], ["O", 0.6168, 0.5887, 0.673], ["O", 0.9837, 0.1863, 0.9008], ["O", 0.1859, 0.2066, 0.8374], ["O", 0.6242, 0.7025, 0.9652], ["O", 0.2278, 0.1866, 0.4852], ["Ti", 0.2886, 0.6795, 0.9302], ["O", 0.916, 0.3434, 0.9825], ["Zr", 0.0971, 0.2303, 0.79]]}, "definitions": "The barrier for holes is the channel's valence edge less the insulator's, and that for electrons is the insulator's conduction edge less the channel's. By our own rule, the glass's valence edge passes over one filled level for every 20 anions, which in oxides usually puts it 0.2 to 0.7 eV under the highest, and with nitrogen can put it further. Its conduction edge passes over up to as many empty levels that are spread over fewer than ten atoms.", "run_times": ["r²SCAN and HSE06 on the channel's crystal in our DFT code (8 atoms): 44 s on 16 vCPUs (Intel Xeon).", "melt, quench and vibrations of the glass with PET-MAD, 6 runs (102 atoms): 2,194 to 2,391 s each on 4 vCPUs (AMD EPYC).", "r²SCAN relaxation of the glass in our DFT code, 6 runs (102 atoms): 197 to 499 s each on 16 vCPUs (AMD EPYC, Intel Xeon).", "levels of the glass in our DFT code, once with HSE06 and twice with dielectric-dependent PBE0, 6 runs (102 atoms): 235 to 351 s each on 16 vCPUs (AMD EPYC, Intel Xeon).", "melt and quench of the insulator on the channel with PET-MAD, 10 runs (230 atoms): 621 to 3,960 s each on 16 vCPUs (AMD EPYC, Intel Xeon).", "r²SCAN relaxation of the stack in our DFT code, 10 runs (230 atoms): 264 to 500 s each on 16 vCPUs (AMD EPYC, Intel Xeon)."]}